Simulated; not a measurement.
{"step": "C2* → 2 C*", "face": "RuAl(110)", "about": "Part of a network of reactions for the thermal atomic layer deposition of RuAl on itself. The slab was cut from the crystal at rev-vdW-DF2's lattice (a = 2.993 Å), and is 6.3 Å thick, with its lowest 50% of atoms held and Al and Ru outermost. In rev-vdW-DF2 its surface energy is 42% above that of the lowest face that was tried, (100), at chemical potentials midway between those of the film's equilibria with its two neighbouring solids. In rev-vdW-DF2's tests of this slab with Cl, CO and an adatom, a finer k-mesh than the energies' moved an energy of adsorption by up to 0.007 eV (0.4%), a wider cell (where the site was the same) by 0.01 eV (0.6%), and more held layers by 0.05 eV (2.7%), where the percentages are of those energies' mean size. The clean slab has no moment in rev-vdW-DF2, but r²SCAN+rVV10 has a magnetic state that is 1 meV an atom lower, which isn't used.", "method": "Plane-wave PAW DFT in our DFT code. rev-vdW-DF2 made the structures and vibrations, from starts that learned potentials proposed, and r²SCAN+rVV10, optB88-vdW and RPBE are single points on those structures. optB88-vdW is close kin to rev-vdW-DF2, so their agreement shows little, and RPBE has no dispersion, so it binds large fragments too weakly. A star marks what is adsorbed. Each fragment is alone in its cell on a clean face, where a film that grows is crowded and rough. Energies are electronic, with no zero-point energy unless they say so. The slab is Al32Ru32, with its lowest 32 atoms held, in a cell of 1.01 nm² by 20 Å, with a dipole correction. Its k-mesh is 2×2 shifted for structures and 3×3 for energies, which are extrapolated from a Gaussian smearing of 0.2 eV. Each energy had a search for lower electronic states. rev-vdW-DF2's also tested for a magnet, and the other methods have spin only where it found one. Wavenumbers are with the slab held still, so by the reduced mass the stretch of a bond to one of its atoms is too low, by up to about half where that atom is much the lighter. Reactants and products are each at their lowest found, and apart, from runs that aren't among those timed here. Atoms count as bonded within 1.22 times the sum of their covalent radii plus 0.1 Å, and hollows of different stacking aren't told apart.", "search": "The learned potential PET-MAD began 18 scans and 40 guesses with the bonds half made, and refined the lowest, which it also tried at 24 other places. Another learned potential climbed from 32 copies of the lowest tops. DFT tried 1 of the lowest paths, and a lower one may exist. Moves between sites and conformers are taken to be faster than the step. One calculator jumped between all these structures, which is the likely cause of any warning on its trajectory's energy.", "known_errors": ["Against 15 barriers of small molecules on Ru, Rh, Ir and NiAl, derived from measurements (three are those of functionals that match molecular beams, one of them RPBE), the mean absolute error was 0.41 eV (46% of the mean size) in rev-vdW-DF2, 0.50 (55%) in r²SCAN+rVV10, 0.35 (39%) in optB88-vdW and 0.16 (18%) in RPBE. On average rev-vdW-DF2 put the 7 from the gas 0.56 eV (77%) too low, the 5 splittings on the surface 0.29 eV (31%) too low and the 3 recombinations 0.28 eV (22%) too high. In rev-vdW-DF2, 29 differences between them of over 0.2 eV (0.87 on average) were 58% off, and 86% had the right sign. So rev-vdW-DF2 missed our pass mark (0.2 eV and 25%, with differences under 50% off and 85% right in sign). RPBE met it. Trends between faces are barely tested. No measured case had a halogen, a precursor or a large ligand, or was on Mo or a silicide.", "No measured case had B, Si, P, a bare cluster or a C–C scission, and the error in an energy of formation grows with each atom.", "A random 162 steps were searched again on PET-MAD alone, about three times as hard and from another seed. In rev-vdW-DF2 its top was over 0.1 eV lower (about 14% of a typical barrier) in 24, and that much higher in 11. Only 10 of the lower ones were converged saddles that lead to the products, and those were at most 0.5 eV lower.", "As a test of the program alone, VASP made r²SCAN+rVV10 single points on the same structures for 1099 steps of smaller fragments without spin. Its barriers differed from our DFT code's by a mean 0.004 eV (0.6% of their mean size), and by at most 0.03."], "outcome": "The top is a saddle that was converged on DFT's forces, with a negative curvature along its mode. DFT relaxations from its two sides gave the structures before and after it. Those could stop at 0.05 eV/Å, so either may be a shelf and no true minimum.", "top_above_the_reactants_eV": {"rev-vdW-DF2": 1.11, "r²SCAN+rVV10": 1.13, "optB88-vdW": 1.2, "RPBE": 1.32, "range": "0.21 eV, 18% of their mean size (0.09 eV without RPBE)"}, "reaction_energy_eV": {"rev-vdW-DF2": -0.73, "r²SCAN+rVV10": -0.88, "optB88-vdW": -0.63, "RPBE": -0.8, "range": "0.25 eV, 33% of their mean size (0.25 eV without RPBE)", "signs": "agree"}, "rates": {"about": "By transition-state theory, at kT/h over the highest in free energy of the top and the two sides, with no tunnelling, diffusion or count of equivalent paths. Where two fragments meet, a constant is per site, and is to be multiplied by both coverages. The adsorbate's atoms vibrate harmonically on a rigid slab, with imaginary modes and those under 50 cm⁻¹ raised to that, which understates the entropy of what is loosely bound.", "°C": [200, 300, 400], "forward": {"rev-vdW-DF2_zero_point_change_to_the_top_eV": -0.05, "rev-vdW-DF2_prefactor_over_the_top_at_300_°C_per_s": "6.8e+12", "log10_rate_constant_per_s": {"rev-vdW-DF2": [1.5, 3.5, 4.9], "r²SCAN+rVV10": [1.3, 3.4, 4.8], "optB88-vdW": [0.5, 2.7, 4.2], "RPBE": [-0.7, 1.7, 3.4], "range": [2.2, 1.8, 1.5], "range_without_RPBE": [1.0, 0.8, 0.7]}}, "backward": {"rev-vdW-DF2_zero_point_change_to_the_top_eV": 0.0, "rev-vdW-DF2_prefactor_over_the_top_at_300_°C_per_s": "1.2e+12", "log10_rate_constant_per_s": {"rev-vdW-DF2": [-7.6, -4.2, -1.8], "r²SCAN+rVV10": [-9.4, -5.6, -3.0], "optB88-vdW": [-7.5, -4.1, -1.7], "RPBE": [-10.5, -6.6, -3.8], "range": [3.0, 2.5, 2.1], "range_without_RPBE": [1.9, 1.5, 1.3]}}}, "in_rev-vdW-DF2": {"apart": {"C2*": "C to 1 Al and 2 Ru (×2)", "C*": "C to 2 Al and 2 Ru"}, "along_the_path": {"before": {"eV_against_the_top_on_the_structures_mesh": -0.73, "parting_C1–C2_Å": 1.38, "bonded": "C to 1 Al and 2 Ru; C to 2 Al and 2 Ru"}, "top": {"eV_against_the_top_on_the_structures_mesh": 0.0, "parting_C1–C2_Å": 1.94, "bonded": "C to 1 Al and 2 Ru; C to 2 Al and 3 Ru"}, "after": {"eV_against_the_top_on_the_structures_mesh": -1.16, "parting_C1–C2_Å": 3.06, "bonded": "C to 1 Al and 2 Ru; C to 2 Al and 3 Ru"}}, "at_the_top": {"bonds_to_the_slab_Å": {"C1–Ru(s)": [1.88, 1.93], "C1–Al(s)": [2.0], "C2–Al(s)": [1.96, 1.97], "C2–Ru(s)": [2.05, 2.07, 2.16]}, "bader_charge_e": -2.16, "bader_charges_e": {"C1": -0.79, "C2": -1.37}, "work_function_eV": {"clean": 4.91, "with_it": 5.04}, "d_band_centre_of_the_bonded_atoms_when_clean_eV": -0.9, "largest_move_of_a_slab_atom_Å": 0.69, "wavenumbers_cm-1": "301i 320 524 533 650 719", "structure_Å": "C1 0.00 0.00 0.96; C2 -0.34 1.73 0.15; Al(s) -1.81 0.43 0.22; Ru(s) -0.31 -1.67 0.06; Ru(s) 1.44 0.68 -0.04; Ru(s) -0.31 1.84 -2.00; Al(s) 0.79 3.34 0.13; Ru(s) -1.90 3.05 -0.01"}}, "run_times": ["a search for a fragment's poses with the learned potential PET-MAD (66 atoms): 132 s on 16 vCPUs (Intel Xeon).", "a search for a step's saddles with the learned potential PET-MAD (66 atoms): 278 s on 16 vCPUs (AMD EPYC).", "rev-vdW-DF2 search for a saddle and its ends in our DFT code, with the learned potential PET-MAD choosing the steps (66 atoms): 515 s on 16 vCPUs (AMD EPYC).", "rev-vdW-DF2 relaxation of a slab in our DFT code (64 atoms): 22 s on 16 vCPUs (AMD EPYC).", "rev-vdW-DF2 single point on a slab in our DFT code, with a search for lower electronic states, 3 runs (64 to 66 atoms): 14 to 177 s each on 16 vCPUs (AMD EPYC).", "r²SCAN+rVV10 single point on a slab in our DFT code, with a search for lower electronic states, 2 runs (64 to 66 atoms): 59 to 145 s each on 16 vCPUs (AMD EPYC, Intel Xeon).", "optB88-vdW single point on a slab in our DFT code, with a search for lower electronic states, 2 runs (64 to 66 atoms): 49 to 80 s each on 16 vCPUs (Intel Xeon).", "RPBE single point on a slab in our DFT code, with a search for lower electronic states, 2 runs (64 to 66 atoms): 48 to 49 s each on 16 vCPUs (Intel Xeon).", "searches for saddles and their ends with a learned potential, and not DFT (66 atoms): 15 s on one shared H100.", "rev-vdW-DF2 force constants of an adsorbate by finite differences in our DFT code (66 atoms): 76 s on 16 vCPUs (AMD EPYC)."]}